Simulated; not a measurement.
{"formula": "Ba6Sn2NF", "space_group": "Fm-3m", "property": "orbital make-up of the electronic states", "method": {"name": "r²SCAN+rVV10, with Löwdin's projections of the states", "program": "our DFT code", "known_error": "In our tests on 61 crystals, our DFT code and VASP agreed within 0.05 eV on a centre and 1 point on a share nine times in ten, but another choice of orbitals often changes a share by 10 to 60% of itself, and typically moves a centre by 0.1 eV, or by 0.3 for an early metal's d and 0.7 for a metal's p."}, "notes": ["Our DFT code projects the states on free atoms' orbitals, made orthogonal by Löwdin's method, and our own script averages over energy, so counts and shares are approximate.", "A shell's centre is the mean energy of the middle 80% of its filled states, over all its element's atoms, and its marks are the means around their 10% and 90% points. Its count includes its share of the bonds, so a formally empty shell has one too.", "What a shell has below the lowest energy that is counted, as in the 2s bands of N, O and F, is left out, so its count can be short.", "Energies are from the Fermi level, and states are counted down to −12 eV, or −17 for Ba 5p and Sn 5s. A shell may have gaps between its marks, so its centre is a mean and needn't be a level. Weight in a distant band can pull a mark far out, and the centre too.", "Densities of states are of both spins, and are converged to about 5%, except beside narrow peaks and in dips. Those at the Fermi level are averaged over about 0.1 eV, so beside a steep edge they take in its tail.", "The rest of the states lies in shells that aren't named, such as most elements' outer s, or in no orbital, as between the atoms. Most metals' empty p shells aren't projected on, so their neighbours' counts and shares take in part of that weight.", "The empty d shell of Ba is projected on for the shares, and not for the counts.", "The d shell of Ba is wide enough to take in part of the neighbours' states, so its weight at the Fermi level can be too high.", "These states are calculated without spin–orbit coupling, which would split Ba 5p and Sn 5p."], "caution": "The crystal's structure or ground state is in some doubt; see the notes after the results.", "structure": {"cell": {"a": 10.99}, "sites": [["Ba", "24e", 0.2427, 0, 0], ["Sn", "8c", 0.25, 0.25, 0.25], ["N", "4a", 0, 0, 0], ["F", "4b", 0.5, 0.5, 0.5]], "relaxed_in": "r²SCAN+rVV10", "starting_structure": "a calculated one from the Alexandria database"}, "values": {"filled_shells": {"Ba 5p": {"electrons_per_atom": 6.0, "centre_eV": -14.24, "lower_mark_eV": -14.9, "upper_mark_eV": -13.6}, "Sn 5s": {"electrons_per_atom": 1.7, "centre_eV": -6.44, "lower_mark_eV": -6.6, "upper_mark_eV": -6.3}, "Sn 5p": {"electrons_per_atom": 4.2, "centre_eV": -1.11, "lower_mark_eV": -1.7, "upper_mark_eV": -0.7}, "N 2p": {"electrons_per_atom": 4.8, "centre_eV": -2.25, "lower_mark_eV": -2.4, "upper_mark_eV": -2.1}, "F 2p": {"electrons_per_atom": 5.7, "centre_eV": -7.48, "lower_mark_eV": -7.5, "upper_mark_eV": -7.4}}, "states_at_the_fermi_level_per_eV_per_atom": 0.02, "mean_states_per_eV_per_atom_in_ranges_from_the_fermi_level": {"−1.5 to 0 eV": 0.61, "−0.3 to 0 eV": 0.022, "0 to 0.3 eV": 0.1, "0 to 1.5 eV": 0.59}, "shares_at_the_fermi_level_percent": {"Ba 5d": 85, "Sn 5p": 10, "the rest": 5}, "states_at_the_fermi_level_per_eV_per_atom_of_its_element": {"Ba 5d": 0.028, "Sn 5s": 0.0, "Sn 5p": 0.009, "N 2p": 0.0, "F 2p": 0.0}}, "ground_state": {"method": "r²SCAN+rVV10", "program": "our DFT code", "energy_above_hull_meV_per_atom": 0, "magnetic_order": "none"}, "notes_on_the_results": {"notes": ["Within 1.5 eV of the Fermi level the density of states, per eV and atom and averaged over about 0.1 eV, is highest (1.26) at +1.40 eV. Within 1.5 eV of the Fermi level it is lowest (0.012) at −0.05 eV.", "The remaining notes are on the crystal's structure and ground state.", "The ground state's bands, in r²SCAN+rVV10, touch or overlap only slightly, and that functional can close a real gap."]}, "run_times": {"this_property": ["Our DFT code, r²SCAN+rVV10 single point with density of states, 2 runs (10 atoms, 6×6×6 k-mesh, 11×11×11 k-mesh for the density of states): 15 s each on 16 vCPUs (AMD EPYC).", "Of these, the runs added for the analysis of the shells (methods run: r²SCAN+rVV10) used 4.0 vCPU-minutes.", "Of these, the runs added for the analysis of the Fermi level (methods run: r²SCAN+rVV10) used 4.0 vCPU-minutes.", "A calculation may also rest on runs that weren't added for it."]}}